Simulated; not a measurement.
{"formula": "Zr4Ru3Rh", "space_group": "Pmmm", "property": "orbital make-up of the electronic states", "method": {"name": "r²SCAN, with Löwdin's projections of the states", "program": "our DFT code", "known_error": "In our tests on 61 crystals, our DFT code and VASP agreed within 0.05 eV on a centre and 1 point on a share nine times in ten, but another choice of orbitals often changes a share by 10 to 60% of itself, and typically moves a centre by 0.1 eV, or by 0.3 for an early metal's d and 0.7 for a metal's p."}, "notes": ["Our DFT code projects the states on free atoms' orbitals, made orthogonal by Löwdin's method, and our own script averages over energy, so counts and shares are approximate.", "A shell's centre is the mean energy of the middle 80% of its filled states, over all its element's atoms, and its marks are the means around their 10% and 90% points. Its count includes its share of the bonds, so a formally empty shell has one too.", "Energies are from the Fermi level, and states are counted down to −12 eV, or −17 for Zr 4d. A shell may have gaps between its marks, so its centre is a mean and needn't be a level. Weight in a distant band can pull a mark far out, and the centre too.", "Densities of states are of both spins, and are converged to about 5%, except beside narrow peaks and in dips. Those at the Fermi level are averaged over about 0.1 eV, so beside a steep edge they take in its tail.", "The rest of the states lies in shells that aren't named, such as most elements' outer s, or in no orbital, as between the atoms. Most metals' empty p shells aren't projected on, so their neighbours' counts and shares take in part of that weight."], "values": {"filled_shells": {"Zr 4d": {"electrons_per_atom": 2.9, "centre_eV": -3.11, "lower_mark_eV": -4.7, "upper_mark_eV": -1.0}, "Ru 4d": {"electrons_per_atom": 7.4, "centre_eV": -2.93, "lower_mark_eV": -4.4, "upper_mark_eV": -1.6}, "Rh 4d": {"electrons_per_atom": 8.3, "centre_eV": -3.42, "lower_mark_eV": -4.6, "upper_mark_eV": -1.8}}, "states_at_the_fermi_level_per_eV_per_atom": 0.51, "mean_states_per_eV_per_atom_in_ranges_from_the_fermi_level": {"−1.5 to 0 eV": 0.37, "−0.3 to 0 eV": 0.38, "0 to 0.3 eV": 0.7, "0 to 1.5 eV": 1.15}, "shares_at_the_fermi_level_percent": {"Zr 4d": 42, "Ru 4d": 31, "Rh 4d": 17, "the rest": 10}, "states_at_the_fermi_level_per_eV_per_atom_of_its_element": {"Zr 4d": 0.43, "Ru 4d": 0.42, "Rh 4d": 0.7}}, "structure": {"cell": {"a": 3.277, "b": 4.609, "c": 9.214}, "sites": [["Zr", "1a", 0, 0, 0], ["Zr", "1c", 0, 0, 0.5], ["Zr", "2r", 0, 0.5, 0.2474], ["Ru", "1f", 0.5, 0.5, 0], ["Ru", "2s", 0.5, 0, 0.2511], ["Rh", "1h", 0.5, 0.5, 0.5]], "relaxed_in": "r²SCAN", "starting_structure": "a calculated one from the Alexandria database"}, "ground_state": {"method": "r²SCAN", "program": "our DFT code", "energy_above_hull_meV_per_atom": 25, "magnetic_order": "none"}, "notes_on_the_results": {"notes": ["Within 1.5 eV of the Fermi level the density of states, per eV and atom and averaged over about 0.1 eV, is highest (1.50) at +1.30 eV. Within 1.5 eV of the Fermi level it is lowest (0.28) at −0.75 eV."]}, "run_times": {"this_property": ["Our DFT code, r²SCAN single point with density of states (8 atoms, 352 k-points, 1,960-point k-mesh for the density of states): 55 s on 16 vCPUs (Intel Xeon)."]}}